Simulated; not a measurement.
{"formula": "Ag3NbSe2S2", "space_group": "Cmm2", "property": "surface energy and band edges", "of": {"face": "(0 1 0)", "termination": "half a plane of Ag, with S at 0.30 Å beneath it as cut"}, "method": {"name": "r²SCAN+rVV10 on a slab, with HSE06 for the band edges that are marked so", "program": "dft", "known_error": "In our tests on ten faces, ionisation energies were on average 0.4 eV off in HSE06 and 0.8 in r²SCAN, and up to 1.1 and 1.7 too low (MgO), and seven faces' affinities 0.3 and 0.4 eV off on average, and up to 0.9 and 1.2; the surface energy is untested."}, "notes": ["The band edges are the crystal's own, and leave out the face's states in the gap.", "The cut leaves half of one plane on each side, and a face that ends in a whole plane can have very different values.", "The slab is bare and stoichiometric. A learned potential (PET-OMat) chose its cut and starting positions, from which r²SCAN+rVV10 relaxed it, with its middle held. A reconstruction may have been missed.", "The remaining notes are on the crystal's structure and ground state.", "r²SCAN+rVV10 puts Cu's and Ag's filled d levels too high, so such a compound's gap is typically 0.6 to 1.1 eV too narrow, and can close."], "values": {"surface_energy_J_per_m2": 0.55, "ionisation_energy_eV": 4.89, "electron_affinity_eV": 3.25, "ionisation_energy_hse06_eV": 5.2, "electron_affinity_hse06_eV": 2.92, "gap_at_face_eV": 1.45, "empty_surface_states_below_conduction_bottom_eV": 0.2, "tensile_surface_stress_averaged_over_directions_N_per_m": 0.2, "outer_atoms_move_out_from_slab_middle_A": {"Ag": -0.65}}, "structure": {"cell": {"a": 8.347, "b": 8.773, "c": 6.051}, "sites": [["Ag", "2a", 0, 0, 0], ["Ag", "4c", 0.25, 0.25, 0.4981], ["Nb", "2a", 0, 0, 0.4995], ["Se", "4d", 0.2452, 0, 0.7348], ["S", "4e", 0, 0.2163, 0.2748]], "relaxed_in": "r²SCAN+rVV10", "starting_structure": "a calculated one from the Open Quantum Materials Database", "slab": {"atoms": 40, "thickness_A": 21.9, "surface_cell": {"a": 6.05, "b": 8.35, "gamma": 90.0}}}, "ground_state": {"method": "r²SCAN+rVV10", "program": "dft", "energy_above_hull_meV_per_atom": 60, "magnetic_order": "none"}, "notes_on_the_results": {"notes": ["The cut breaks 4.0 Ag–S (2.50 Å) and 4.0 Ag–Se (2.62 Å) bonds per nm², besides 4.0 Ag–Nb (3.03 Å) contacts, for the two new faces together."]}, "run_times": {"this_property": ["The learned potential PET-OMat, first guess at the structure, which DFT may not use (8 atoms): 9 s on 4 vCPUs (AMD EPYC).", "The learned potential PET-OMat, screening and relaxations of candidate slabs, 4 runs (at most 128 atoms): from 53 s (1 face) to 3.7 min (12 faces) on 16 vCPUs, summing to 6.8 min.", "r²SCAN+rVV10 relaxation in a fixed cell, 6 runs (cell with vacuum): from 21 s (24 atoms, 6 k-points, 7 steps) to 40 s (64 atoms, 4 k-points, 4 steps) on 16 vCPUs (AMD EPYC), summing to 2.9 min.", "r²SCAN+rVV10 single point, 12 runs: from 12 s (8 atoms, 891 k-points) to 78 s (32 atoms, 81 k-points, cell with vacuum) on 16 vCPUs (AMD EPYC), summing to 7.1 min.", "r²SCAN+rVV10 single point, 7 runs: from 9 s (8 atoms, 4×4×4 k-mesh) to 28 s (24 atoms, 4 k-points, cell with vacuum) on 4 vCPUs (AMD EPYC), summing to 1.9 min.", "r²SCAN+rVV10 single point with band energies, 3 runs (cell with vacuum): from 66 s (40 atoms, 12 k-points, bands at 20 k-points) to 75 s (64 atoms, 9 k-points, bands at 13 k-points) on 16 vCPUs (AMD EPYC), summing to 3.5 min.", "r²SCAN+rVV10 single point with band energies, 2 runs (8 atoms, bands at 1 k-point): 6 s (32 k-points) and 9 s (54 k-points) on 4 vCPUs (AMD EPYC).", "HSE06 single point with band energies (8 atoms, 54 k-points, bands at 4 k-points): 20 s on 16 vCPUs (AMD EPYC).", "HSE06 single point, 3 runs (4 k-points, cell with vacuum): from 36 s (24 atoms) to 1.7 min (48 atoms) on 16 vCPUs (AMD EPYC), summing to 3.0 min.", "Together these used 6.5 vCPU-hours.", "These runs were for 5 cuts of its faces together."]}}